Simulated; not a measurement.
{"formula": "CdGa4P4S", "space_group": "R3m", "property": "point defect", "of": {"defect": "S on P's site", "site": ["P", "3a", 0, 0, 0.0516]}, "method": {"name": "HSE06 supercell at one k-point, with the atoms held where r²SCAN left them after a search in PBEsol, and corrected for its size", "program": "VASP 6.6.1, with our DFT code for the band gap and the permittivities, and pydefect 0.10.1 for the correction", "known_error": "This sort of defect wasn't checked systematically, but donors' levels deeper than 0.1 eV were 0.3 eV from measured ones on average, and anion vacancies' 0.5 eV."}, "notes": ["Only the nearest neighbours are listed, so longer bonds may be left out.", "A shallow level's depth isn't the hybrid's own, since the model takes its mass and permittivity from the study in r²SCAN.", "The remaining notes are on the crystal's structure and ground state.", "The gap in r²SCAN is typically 20 to 30% too narrow, by our tests."], "caution": "Some of these results are doubtful; see the notes after them.", "values": {"host_band_gap_eV": 2.36, "stable_charges": [1, 0], "transition_levels": [{"charges": "+1/0", "above_valence_band_eV": 2.34, "below_conduction_band_eV": 0.02, "kind": "shallow donor"}]}, "structure": {"cell": {"a": 3.885, "c": 48.454}, "sites": [["Cd", "3a", 0, 0, 0], ["Ga", "3a", 0, 0, 0.1969], ["Ga", "3a", 0, 0, 0.4007], ["Ga", "3a", 0, 0, 0.5947], ["Ga", "3a", 0, 0, 0.7988], ["P", "3a", 0, 0, 0.0516], ["P", "3a", 0, 0, 0.2459], ["P", "3a", 0, 0, 0.4497], ["P", "3a", 0, 0, 0.8478], ["S", "3a", 0, 0, 0.6421]], "relaxed_in": "r²SCAN", "starting_structure": "a calculated one, made by putting other elements into a structure from the Materials Project or the Crystallography Open Database and relaxing it with the learned potential PET-OMat"}, "ground_state": {"method": "r²SCAN", "program": "our DFT code", "energy_above_hull_meV_per_atom": 21, "magnetic_order": "none"}, "notes_on_the_results": {"notes": ["Charges from +1 to −1 were calculated, in a supercell of 70 atoms whose images lie 10.3 Å apart. There, at one mean-value k-point, away from Γ, VASP relaxed 13 defect structures with PBEsol, and then, with r²SCAN, the best at each charge that the defect held. A relaxation stops, often at its first step in the second functional, once it is predicted to gain under 4 meV more in the first or 8 meV in the second, and that gain is counted. One that runs out of steps may have up to 50 meV left. The size correction (after Kumagai and Oba) uses a static permittivity of 11.1 to 11.2 by axis. Of three sites it is on the one that is lowest at a charge of +1, by 0.29 and 0.41 eV in PBEsol. Its other charges were started only there, and on another site its levels may differ. Of the four sites that P has, only three were calculated.", "VASP then ran HSE06 on two of the defect's structures and on the perfect cell, with the atoms held. Those are the states that were stable in r²SCAN or might become so, and the hybrid hasn't tested any other charge. The valence-band top is the perfect cell's highest level, moved by r²SCAN's step from its k-point to the true top, and the gap of 2.4 eV is HSE06's by our DFT code.", "As the Fermi level rises through the gap, the defect's charge goes from +1 to 0. (+1/0) is shallow: no deeper state of its electron was found, and a hydrogen-like model with a calculated band mass of 0.2 free-electron masses binds it by roughly 0.022 eV. No negative state was found to be stable in the gap.", "Counting from the valence-band top, the study from r²SCAN's energies, in the same gap, has (+1/0) shallow, about 0.022 eV from the conduction-band bottom by a hydrogen-like model.", "At a charge of +1, it has 3 Ga at 2.45 Å and 1 Cd at 2.58 Å, where P had 3 Ga at 2.37 Å and 1 Cd at 2.50 Å.", "In HSE06 some of the charge is in a band at a charge of 0, so that state is left out.", "At a charge of −1 the extra electrons spread widely from each of the search's usual starting structures that settled in PBEsol, whose conduction band lies too low. So four distorted starting structures were relaxed again at a k-point where that band lies 0.34 eV higher. The lowest structure that kept those electrons localised was relaxed in r²SCAN at the usual k-point, but gave no such state there. A DX centre isn't ruled out.", "These further numbers aren't settled. A state at a charge of 0 isn't counted, since some of the charge is in a band. If it is counted, then by HSE06's own states, at +1 and 0, (+1/0) lies 0.15 eV below the conduction-band bottom. The energy of so spread an electron depends on the cell. At its one k-point, the perfect crystal's lowest empty level lies 0.12 eV above the conduction-band bottom, and the electron gains up to 0.09 eV by exchange with itself."]}, "run_times": {"this_property": ["Our DFT code, r²SCAN single point (10 atoms, 49 k-points): 6 s on 4 vCPUs (Intel Xeon Platinum 8375C).", "Our DFT code, HSE06 single point with band energies (10 atoms, 49 k-points, bands at 1 k-point): 39 s on 16 vCPUs (AMD EPYC).", "Our DFT code, r²SCAN single point with band energies (10 atoms, 121 k-points, bands at 4 k-points): 23 s on 4 vCPUs (Intel Xeon Platinum 8259CL).", "Our DFT code, r²SCAN DFPT Γ-point phonons, permittivity and Born charges with their ground state (10 atoms, 100 k-points, 675-point k-mesh for the density and further k-points of its own for the field's response): 76 s on 16 vCPUs (Intel Xeon).", "pydefect, finite-size charge corrections, 14 runs: 2 to 3 s each on 4 vCPUs (AMD EPYC), summing to 38 s.", "Its runs, timed or not, include those on the perfect crystal, and the semilocal search for the defect's structures."]}}